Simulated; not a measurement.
{"formula": "RuP3", "space_group": "P-1", "property": "orbital make-up of the electronic states", "method": {"name": "r²SCAN, with Löwdin's projections of the states", "program": "our DFT code", "known_error": "In our tests on 61 crystals, our DFT code and VASP agreed within 0.05 eV on a centre and 1 point on a share nine times in ten, but another choice of orbitals often changes a share by 10 to 60% of itself, and typically moves a centre by 0.1 eV, or by 0.3 for an early metal's d and 0.7 for a metal's p."}, "notes": ["Our DFT code projects the states on free atoms' orbitals, made orthogonal by Löwdin's method, and our own script averages over energy, so counts and shares are approximate.", "A shell's centre is the mean energy of the middle 80% of its filled states, over all its element's atoms, and its marks are the means around their 10% and 90% points. Its count includes its share of the bonds, so a formally empty shell has one too.", "Energies are from the valence-band top, and states are counted down to −12 eV, or −17 for P 3p. A shell may have gaps between its marks, so its centre is a mean and needn't be a level. Weight in a distant band can pull a mark far out, and the centre too.", "The shares of the highest filled and the lowest empty state are means over any states that are degenerate with them. Those within 0.3 eV can differ, since a flatter band nearby can outweigh that state.", "The rest of the states lies in shells that aren't named, such as most elements' outer s, or in no orbital, as between the atoms. Most metals' empty p shells aren't projected on, so their neighbours' counts and shares take in part of that weight.", "The remaining notes are on the crystal's structure and ground state.", "The gap in r²SCAN is typically 20 to 30% too narrow, by our tests."], "structure": {"cell": {"a": 5.895, "b": 5.953, "c": 8.117, "alpha": 68.66, "beta": 70.26, "gamma": 72.78}, "sites": [["Ru", "2i", 0.2232, 0.3664, 0.0437], ["Ru", "2i", 0.2725, 0.0698, 0.6278], ["P", "2i", 0.1604, 0.7815, 0.3424], ["P", "2i", 0.1774, 0.6619, 0.7658], ["P", "2i", 0.1825, 0.0519, 0.9409], ["P", "2i", 0.3068, 0.4714, 0.5521], ["P", "2i", 0.3298, 0.0814, 0.3195], ["P", "2i", 0.3476, 0.6832, 0.0855]], "relaxed_in": "r²SCAN", "starting_structure": "a calculated one from the Materials Project"}, "values": {"filled_shells": {"Ru 4d": {"electrons_per_atom": 7.4, "centre_eV": -2.57, "lower_mark_eV": -5.8, "upper_mark_eV": -0.7}, "P 3p": {"electrons_per_atom": 3.3, "centre_eV": -4.22, "lower_mark_eV": -9.5, "upper_mark_eV": -1.2}}, "shares_within_0.3_eV_of_the_valence_band_top_percent": {"Ru 4d": 66, "P 3p": 28, "the rest": 7}, "shares_within_0.3_eV_of_the_conduction_band_bottom_percent": {"Ru 4d": 45, "P 3p": 40, "the rest": 15}, "shares_of_the_highest_filled_state_percent": {"Ru 4d": 71, "P 3p": 24, "the rest": 5}, "shares_of_the_lowest_empty_state_percent": {"Ru 4d": 48, "P 3p": 35, "the rest": 17}}, "ground_state": {"method": "r²SCAN", "program": "our DFT code", "energy_above_hull_meV_per_atom": 0, "magnetic_order": "none"}, "run_times": {"this_property": ["Our DFT code, r²SCAN single point with density of states (16 atoms, 100 k-points, 800-point k-mesh for the density of states): 28 s on 16 vCPUs (AMD EPYC)."]}}